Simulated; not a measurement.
{"formula": "Cr4AuGaC2", "space_group": "P-6m2", "property": "orbital make-up of the electronic states", "method": {"name": "r²SCAN, with Löwdin's projections of the states", "program": "our DFT code", "known_error": "In our tests on 61 crystals, our DFT code and VASP agreed within 0.05 eV on a centre and 1 point on a share nine times in ten, but another choice of orbitals often changes a share by 10 to 60% of itself, and typically moves a centre by 0.1 eV, or by 0.3 for an early metal's d and 0.7 for a metal's p."}, "notes": ["Our DFT code projects the states on free atoms' orbitals, made orthogonal by Löwdin's method, and our own script averages over energy, so counts and shares are approximate.", "A shell's centre is the mean energy of the middle 80% of its filled states, over all its element's atoms, and its marks are the means around their 10% and 90% points. Its count includes its share of the bonds, so a formally empty shell has one too.", "Energies are from the Fermi level, and states are counted down to −12 eV, or −17 for Cr 3d, Ga 4s, Ga 4p and C 2p. A shell may have gaps between its marks, so its centre is a mean and needn't be a level. Weight in a distant band can pull a mark far out, and the centre too.", "Densities of states are of both spins, and are converged to about 5%, except beside narrow peaks and in dips. Those at the Fermi level are averaged over about 0.1 eV, so beside a steep edge they take in its tail.", "The rest of the states lies in shells that aren't named, such as most elements' outer s, or in no orbital, as between the atoms. Most metals' empty p shells aren't projected on, so their neighbours' counts and shares take in part of that weight.", "These states are calculated without spin–orbit coupling, which would split Au 5d.", "The remaining notes are on the crystal's structure and ground state.", "r²SCAN puts the magnetic metals Cr, Fe and Co too low in energy beside many of their compounds, so one that has been made can seem unstable, most of all where that element is among its competing phases.", "r²SCAN can give a metal moments that are too large, or that the real one lacks, and can choose the wrong order."], "values": {"filled_shells": {"Cr 3d": {"electrons_per_atom": 5.0, "centre_eV": -2.46, "lower_mark_eV": -6.1, "upper_mark_eV": -0.5}, "Au 5d": {"electrons_per_atom": 9.6, "centre_eV": -4.58, "lower_mark_eV": -6.0, "upper_mark_eV": -2.6}, "Ga 4s": {"electrons_per_atom": 1.2, "centre_eV": -6.37, "lower_mark_eV": -9.4, "upper_mark_eV": -2.7}, "Ga 4p": {"electrons_per_atom": 2.2, "centre_eV": -3.36, "lower_mark_eV": null, "upper_mark_eV": -1.0}, "C 2p": {"electrons_per_atom": 3.3, "centre_eV": -4.52, "lower_mark_eV": -6.2, "upper_mark_eV": -2.3}}, "states_at_the_fermi_level_per_eV_per_atom": 0.42, "mean_states_per_eV_per_atom_in_ranges_from_the_fermi_level": {"−1.5 to 0 eV": 0.8, "−0.3 to 0 eV": 0.62, "0 to 0.3 eV": 0.37, "0 to 1.5 eV": 0.55}, "shares_at_the_fermi_level_percent": {"Cr 3d": 72, "C 2p": 10, "Au 5d": 4, "Ga 4p": 3, "the rest": 11}, "states_at_the_fermi_level_per_eV_per_atom_of_its_element": {"Cr 3d": 0.6, "Au 5d": 0.15, "Ga 4s": 0.011, "Ga 4p": 0.12, "C 2p": 0.16}}, "structure": {"cell": {"a": 2.973, "c": 12.735}, "sites": [["Cr", "2g", 0, 0, 0.336], ["Cr", "2h", "1/3", "2/3", 0.1737], ["Au", "1a", 0, 0, 0], ["Ga", "1d", "1/3", "2/3", 0.5], ["C", "2i", "2/3", "1/3", 0.2548]], "relaxed_in": "r²SCAN", "starting_structure": "a calculated one from the Open Quantum Materials Database"}, "ground_state": {"method": "r²SCAN", "program": "our DFT code", "energy_above_hull_meV_per_atom": 48, "magnetic_order": "ferrimagnetic"}, "notes_on_the_results": {"notes": ["Part of Ga 4p lies far down, among the s bands, which pull its lower mark down to −8.0 eV, so that isn't given as a value.", "Within 1.5 eV of the Fermi level the density of states, per eV and atom and averaged over about 0.1 eV, is highest (1.03) at −1.30 eV. It stays above half of that from −2.68 to −0.12 eV, which reaches beyond those 1.5 eV. Within 1.5 eV of the Fermi level it is lowest (0.36) at +0.20 eV."]}, "run_times": {"this_property": ["Our DFT code, r²SCAN single point with density of states (8 atoms, 588 k-points, 3,750-point k-mesh for the density of states, spin-polarised): 76 s on 16 vCPUs (Intel Xeon)."]}}